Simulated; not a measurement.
{"fragment": "CH3CH2CH2C", "formula": "C4H7", "face": "HfSi(210)", "about": "Part of a network of reactions for the thermal atomic layer deposition of HfSi on itself. The slab was cut from the crystal at rev-vdW-DF2's lattice (a = 6.878, b = 3.778, c = 5.234 Å), and is 6.0 Å thick, with its lowest 42% of atoms held and Si outermost. In rev-vdW-DF2 it had the lowest surface energy of 39 endings of 9 low-index faces that aren't polar, each in its smallest cell, at chemical potentials midway between those of the film's equilibria with its two neighbouring solids. In rev-vdW-DF2's tests of this slab with Cl, CO and an adatom, a finer k-mesh than the energies' moved an energy of adsorption by up to 0.004 eV (0.2%), a wider cell (where the site was the same) by 0.009 eV (0.5%), and more held layers by 0.07 eV (4.1%), where the percentages are of those energies' mean size.", "method": "Plane-wave PAW DFT. rev-vdW-DF2 made the structures and vibrations, from starts that learned potentials proposed, and r²SCAN+rVV10, optB88-vdW and RPBE are single points on those structures. optB88-vdW is close kin to rev-vdW-DF2, so their agreement shows little, and RPBE has no dispersion, so it binds large fragments too weakly. A star marks what is adsorbed. Each fragment is alone in its cell on a clean face, where a film that grows is crowded and rough. Energies are electronic, with no zero-point energy unless they say so. The slab is Hf24Si24, with its lowest 20 atoms held, in a cell of 1.07 nm² by 25 Å, with a dipole correction. Its k-mesh is 2×2 shifted for structures and 3×3 for energies, which are extrapolated from a Gaussian smearing of 0.2 eV. Each energy had a search for lower electronic states. rev-vdW-DF2's also tested for a magnet, and the other methods have spin only where it found one. Free molecules and solids were relaxed in rev-vdW-DF2 too, in cells and meshes of their own, and each method has one cutoff for them and the slab. Atoms count as bonded within 1.22 times the sum of their covalent radii plus 0.1 Å, and hollows of different stacking aren't told apart. Wavenumbers are with the slab held still, so by the reduced mass the stretch of a bond to one of its atoms is too low, by up to about half where that atom is much the lighter.", "search": "The learned potential PET-MAD relaxed 112 starts, which were made by docking it at random sites. It then tried 64 changes to the lowest. Another learned potential relaxed 144 more starts. DFT relaxed 5 of the proposed structures.", "known_errors": ["Against 9 binding energies of H, O and small molecules on Ru, Rh and Ir, derived from measurements, the mean absolute error was 0.33 eV (29% of the mean size) in rev-vdW-DF2, 0.49 (43%) in r²SCAN+rVV10, 0.33 (29%) in optB88-vdW and 0.29 (25%) in RPBE. In rev-vdW-DF2, all of them were too strong. RPBE's error is mostly that of NH₃ and two alkanes, which it binds too weakly or not at all. In rev-vdW-DF2, 7 differences between them of over 0.2 eV (0.61 on average) were 25% off, and 100% had the right sign. So rev-vdW-DF2 missed our pass mark (0.2 eV and 25%, with differences under 50% off and 85% right in sign). Trends between faces are barely tested. No measured case had a halogen, a precursor or a large ligand, or was on Mo or a compound.", "A random 75 early fragments were searched again, about three times as hard and from another seed. In rev-vdW-DF2 that found a state over 0.1 eV lower (3% of a mean formation energy) in 6 of them, by at most 0.8 eV. The larger ones among them had had about 50 to 65 starts on PET-MAD, where later ones have 112."], "first_starts_that_became_something_else_on_PET-MAD": {"CH3CH2CHCH*": 2}, "formation_energy_eV": {"reaction": "4 CH4(g) → CH3CH2CH2C* + 4.5 H2(g)", "rev-vdW-DF2": 2.7, "r²SCAN+rVV10": 3.05, "optB88-vdW": 2.67, "RPBE": 4.0, "range": "1.33 eV, 43% of their mean size (0.38 eV without RPBE)", "signs": "agree"}, "in_rev-vdW-DF2": {"bonded": "C to 2 Hf and 1 Si; C to 1 Hf; H to 1 Hf", "bonds_to_the_slab_Å": {"C1–Si(s)": [1.88], "C1–Hf(s)": [2.14, 2.32], "C2–Hf(s)": [2.78], "H4–Hf(s)": [2.31]}, "own_bonds_Å": {"C1–C2": 1.5, "C2–H4": 1.15, "C2–C5": 1.53, "C5–C8": 1.53}, "bader_charge_e": -1.49, "bader_charges_e": {"C1": -1.47, "C2": 0.01, "C5": 0.06, "C8": 0.03}, "work_function_eV": {"clean": 4.4, "with_it": 4.15}, "d_band_centre_of_the_bonded_atoms_when_clean_eV": 1.42, "largest_move_of_a_slab_atom_Å": 0.16, "wavenumbers_cm-1": "27 52 104 145 198 270 365 392 408 562 757 808 864 995 1043 1067 1104 1193 1238 1289 1311 1358 1412 1426 1441 1446 2465 2894 2917 2930 2951 2991 3008", "poses_and_their_eV_above_it_on_the_structures_mesh": [["C to 2 Hf and 1 Si; C to 1 Hf; H to 1 Hf", 0.0], ["C to 2 Hf and 1 Si; C to 1 Hf; H to 1 Hf", 0.03], ["C to 2 Hf and 1 Si", 0.03]], "structure_Å": "C1 0.00 0.00 0.84; C2 0.74 -0.71 1.93; H3 1.31 0.00 2.56; H4 1.57 -1.37 1.51; C5 -0.13 -1.62 2.82; H6 0.53 -2.19 3.50; H7 -0.63 -2.37 2.18; C8 -1.17 -0.84 3.62; H9 -1.77 -1.52 4.25; H10 -1.85 -0.30 2.95; H11 -0.69 -0.10 4.28; Hf(s) 1.20 -1.17 -0.76; Hf(s) -1.75 0.16 -0.37; Si(s) 0.56 1.61 0.05"}, "run_times": ["a search for a fragment's poses with the learned potential PET-MAD (59 atoms): 570 s on 16 vCPUs (Intel Xeon).", "relaxations with a learned potential, and not DFT (59 atoms): 29 s on one shared H100.", "rev-vdW-DF2 relaxation of a slab, 6 runs (48 to 59 atoms): 69 to 319 s each on 16 vCPUs (AMD EPYC, Intel Xeon).", "rev-vdW-DF2 single point on a slab, with a search for lower electronic states, 3 runs (48 to 59 atoms): 46 to 292 s each on 16 vCPUs (AMD EPYC, Intel Xeon).", "r²SCAN+rVV10 single point on a slab, with a search for lower electronic states, 2 runs (48 to 59 atoms): 94 to 331 s each on 16 vCPUs (AMD EPYC, Intel Xeon).", "optB88-vdW single point on a slab, with a search for lower electronic states, 2 runs (48 to 59 atoms): 46 to 55 s each on 16 vCPUs (AMD EPYC, Intel Xeon).", "RPBE single point on a slab, with a search for lower electronic states, 2 runs (48 to 59 atoms): 33 to 43 s each on 16 vCPUs (AMD EPYC).", "rev-vdW-DF2 force constants of an adsorbate by finite differences in the DFT code, 2 runs (59 atoms): 620 to 858 s each on 16 vCPUs (AMD EPYC, Intel Xeon)."]}